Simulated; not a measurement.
{"material": "amorphous Ni₄₀W₃₀B₂₀P₁₀", "nominal_atomic_percent": {"B": 20.0, "Ni": 40.0, "P": 10.0, "W": 30.0}, "how_its_cells_were_made": "The learned potential PET-MAD-S 1.6 cooled 6 melts of about 100 atoms (starting temperature 4000 to 4400 K) at 110 to 120 K/ps, with its pressure corrected to DFT's, to 45% of their starting temperature, and then to 300 K in a few ps. VASP, in r²SCAN at one k-point, without spin, then relaxed each glass's atoms and volume at 0 K. So fast a quench leaves more disorder than a real glass has, and the composition may really crystallise or unmix.", "cell": "Number 6 of 6. One cell's values scatter about the glass's.", "atoms_in_the_cell": {"B": 20, "Ni": 40, "P": 10, "W": 30}, "structure": {"method": "A learned potential's quench, relaxed in r²SCAN by VASP.", "cubic_cell_side_angstrom": 10.47, "positions_angstrom": {"B": [[0.41, 1.02, 3.0], [7.69, 4.91, 8.24], [7.33, 1.61, 8.91], [9.71, 9.59, 8.64], [7.92, 0.49, 4.93], [8.82, 6.64, 10.38], [5.92, 9.16, 5.24], [2.37, 4.47, 9.99], [10.14, 4.12, 6.0], [8.65, 6.97, 6.71], [5.04, 7.33, 1.09], [6.45, 3.19, 1.27], [5.19, 9.09, 1.95], [6.56, 8.29, 9.15], [7.74, 9.4, 5.64], [9.67, 4.4, 2.4], [0.06, 10.31, 7.3], [6.39, 0.14, 8.39], [3.41, 1.35, 9.42], [2.38, 6.16, 2.88]], "Ni": [[7.92, 3.42, 2.72], [2.74, 1.63, 7.43], [6.97, 7.48, 5.17], [5.35, 7.42, 3.27], [3.84, 5.69, 4.47], [7.72, 1.9, 0.44], [5.8, 1.8, 7.41], [8.42, 5.07, 6.17], [1.87, 2.08, 2.15], [8.71, 1.11, 3.12], [9.63, 8.63, 6.41], [2.45, 7.77, 4.25], [10.01, 2.59, 1.42], [6.97, 6.31, 9.58], [0.51, 7.95, 8.3], [8.39, 8.08, 8.48], [0.97, 7.38, 2.12], [1.67, 9.88, 3.09], [3.29, 8.26, 10.06], [9.58, 9.09, 2.69], [9.31, 6.29, 1.88], [5.46, 1.3, 9.87], [6.32, 4.06, 6.97], [0.49, 0.36, 1.09], [4.22, 5.44, 6.98], [0.51, 4.09, 8.73], [3.37, 8.06, 2.02], [0.15, 6.14, 6.51], [5.44, 9.29, 10.45], [3.95, 5.58, 1.96], [6.46, 9.0, 7.19], [2.61, 3.95, 3.49], [6.76, 6.5, 7.3], [9.32, 5.92, 8.46], [0.43, 6.21, 10.25], [8.47, 3.09, 8.02], [7.73, 10.07, 9.75], [6.21, 1.48, 4.46], [9.23, 7.1, 4.56], [4.85, 7.53, 8.42]], "P": [[2.3, 6.39, 5.93], [3.86, 1.74, 2.98], [1.71, 9.01, 0.87], [6.81, 3.85, 4.73], [8.64, 0.03, 1.23], [7.58, 6.92, 3.14], [0.42, 8.42, 4.36], [2.67, 8.28, 7.95], [4.32, 0.74, 6.0], [5.73, 5.75, 5.48]], "W": [[4.31, 7.94, 6.0], [0.06, 3.02, 3.97], [4.33, 3.14, 5.61], [8.75, 4.36, 0.09], [9.76, 1.32, 9.38], [6.56, 5.53, 1.43], [2.07, 9.82, 6.14], [0.58, 5.54, 4.08], [10.22, 0.2, 5.0], [3.99, 3.15, 0.74], [5.92, 0.9, 1.92], [0.31, 2.08, 6.95], [2.22, 1.56, 4.74], [6.32, 3.72, 9.53], [9.92, 8.63, 0.11], [3.47, 0.25, 0.91], [8.5, 2.5, 5.55], [4.39, 5.69, 9.97], [5.24, 3.73, 3.04], [3.89, 3.51, 8.51], [1.92, 4.02, 6.21], [4.27, 10.1, 8.25], [1.56, 2.35, 10.14], [2.18, 6.0, 8.39], [8.32, 0.42, 7.2], [7.37, 8.16, 1.06], [4.27, 9.86, 3.97], [7.08, 9.54, 3.41], [1.23, 4.64, 1.44], [1.56, 10.29, 9.02]]}}, "density": {"method": "The volume that VASP's r²SCAN gave after the learned potential's quench.", "known_error": "Against 31 measured amorphous metals it was 3% high on average, and its root-mean-square error in a change was 9%.", "g_per_cm3": 12.1}, "resistivity": {"method": "Calculated by the Kubo–Greenwood formula, in r²SCAN without spin, by our plane-wave PAW DFT code, at 500 eV on a shifted 3×3×3 mesh. The formula's delta function is broadened to a half-width of 0.1 eV at 1/e of its height. The conductivity is averaged over the axes. The structure is VASP's relaxed one, with no thermal motion, so the temperature enters only by the Fermi function. Spin–orbit coupling, localisation beyond the cell, and a real sample's impurities, voids and surfaces are left out.", "known_error": "It narrowly missed our bar on 93 measured amorphous metals with under 40% of Mn, Fe and Co. It was about 10% low on average, and the root-mean-square error of the logarithm was 26% (32% among films), against 53% for one constant. By a split made afterwards, the 71 that are based on transition metals give 21% against 28%, with 83% of clearly different pairs in the right order, where our bar is 85%. All ten that measure over 300 µΩ cm came out at 0.4 to 0.7 of that. Only one of the 93 held nitrogen, and none was a boride or phosphide of an early transition metal.", "at_300_k_microohm_cm": 191.0, "at_other_broadenings_microohm_cm": {"0.05 eV": 205.0, "0.2 eV": 186.0, "0.4 eV": 172.0}, "notes_on_the_results": {"cautions": ["Among the checked alloys that were calculated at 100 to 200 µΩ cm, one constant did as well as this method (22%), so a small difference from another such alloy may not be real."]}}, "density_of_states": {"method": "Our sums over the same levels, in r²SCAN without spin, by our plane-wave PAW DFT code, each broadened by exp(−x²/s²) with s = 0.15 eV, and counting both spins.", "known_error": "It wasn't checked against measurements. A measured Sommerfeld coefficient is larger than the bare one, by the electrons' coupling to vibrations and spins.", "at_the_fermi_level_per_ev_and_atom": 0.51}, "run_times": ["r²SCAN ground state and Kubo–Greenwood sums in our DFT code (100 atoms): 178 s on 16 vCPUs (AMD EPYC)."]}